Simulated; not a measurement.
{"formula": "CsKPdH2", "space_group": "I4mm", "property": "electric field gradients and quadrupole couplings", "method": {"name": "r²SCAN", "program": "dft", "known_error": "In our tests on 74 crystals, 83 quadrupole couplings of various elements lay typically 10% from the measured ones, and within 25% four times in five, though small ones can be far off."}, "notes": ["The gradients are for atoms at rest. Vzz is the tensor's principal value of largest size. A coupling is the size of eQVzz/h, for the isotope's tabulated quadrupole moment Q (Stone, IAEA, INDC(NDS)-0833, 2021). A site's number counts its element's sites in the structure's order.", "Our tests had no ²H.", "The remaining notes are on the crystal's structure and ground state.", "The gap in r²SCAN is typically 20 to 30% too narrow, by our tests."], "values": {"sites": {"Cs": {"Vzz_1e21_V_per_m2": 7.58, "asymmetry": 0.0, "isotope": "133Cs", "quadrupole_coupling_size_MHz": 0.629, "highest_NQR_line_MHz": 0.135}, "K": {"Vzz_1e21_V_per_m2": 3.08, "asymmetry": 0.0, "Vzz_axis": "along c", "isotope": "39K", "quadrupole_coupling_size_MHz": 4.49, "highest_NQR_line_MHz": 2.24}, "Pd": {"Vzz_1e21_V_per_m2": null}, "H1": {"Vzz_1e21_V_per_m2": 0.76, "asymmetry": 0.0, "isotope": "2H", "quadrupole_coupling_size_MHz": 0.053, "highest_NQR_line_MHz": 0.039}, "H2": {"Vzz_1e21_V_per_m2": 0.92, "asymmetry": 0.0, "isotope": "2H", "quadrupole_coupling_size_MHz": 0.063, "highest_NQR_line_MHz": 0.048}}}, "structure": {"cell": {"a": 4.3, "c": 13.319}, "sites": [["Cs", "2a", 0, 0, 0], ["K", "2a", 0, 0, 0.2632], ["Pd", "2a", 0, 0, 0.6476], ["H", "2a", 0, 0, 0.5196], ["H", "2a", 0, 0, 0.7731]], "relaxed_in": "r²SCAN", "starting_structure": "a calculated one from the Open Quantum Materials Database"}, "ground_state": {"method": "r²SCAN", "program": "dft", "energy_above_hull_meV_per_atom": 28, "magnetic_order": "none"}, "notes_on_the_results": {"notes": ["In 10²¹ V/m², Vzz comes out as −25.9 (asymmetry 0.00) at Pd. That isn't given as a value, since it's what is left of large parts that cancel, on which our codes have disagreed."]}, "run_times": {"this_property": ["r²SCAN single point with electric field gradients (5 atoms, 288 k-points): 9 s on 4 vCPUs (Intel Xeon)."]}}